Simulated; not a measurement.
{"formula": "CaAl2Si2O7(OH)2·H2O", "space_group": "Cmcm", "property": "the elastic constants, and the bulk, shear and Young's moduli", "method": {"name": "small strains, starting from the crystal as relaxed in AM05", "program": "VASP 6.6.1", "run_in": "AM05", "as_run": ["VASP strained the relaxed crystal, in AM05."], "in_general": "The cell is strained slightly along each independent direction, its atoms are relaxed, and the elastic constants are read from the stresses, in the ground state's own method and magnetic order. The moduli are Hill's means for a dense polycrystal at 0 K. They say how a perfect crystal gives at first, and nothing of when it yields or breaks. Our DFT code, VASP or ABINIT gives the forces and stresses, and our own scripts fit the constants to them. Outside our DFT code they also relax the atoms, and they correct VASP's stress for its cutoff."}, "notes": ["VASP strained the relaxed crystal, in AM05."], "caution": "Some of these results are doubtful; see the notes after them.", "values": {"bulk_modulus_in_GPa": null, "shear_modulus_in_GPa": null, "Young's_modulus_in_GPa": null}, "structure": {"cell": {"a": 5.843, "b": 8.858, "c": 13.14}, "sites": [["Ca", "4c", 0, 0.1638, 0.25], ["Al", "8d", 0.25, 0.25, 0], ["H", "8f", 0, 0.0336, 0.5645], ["H", "8f", 0, 0.1609, 0.6866], ["Si", "8f", 0, 0.4821, 0.6323], ["O", "4c", 0, 0.4495, 0.25], ["O", "4c", 0, 0.8992, 0.25], ["O", "8f", 0, 0.1429, 0.5533], ["O", "8f", 0, 0.3602, 0.0645], ["O", "16h", 0.2309, 0.382, 0.6153]], "relaxed_in": "AM05", "starting_structure": "a measured one from the Crystallography Open Database"}, "notes_on_the_results": {"notes": ["Stiffness: a strain of about 1% moves atoms by up to 0.25 Å, too far for the stresses to be taken as linear in it, so there are no reliable elastic constants. The crystal is very soft along that motion, or unstable. Atoms of the site O2 move furthest, one of them roughly along a, under the strain ε₃ = −1%, ε₆ = +1.5% (x along a and y in the plane of a and b).", "A linear fit to the stresses all the same gives, in GPa, C₁₁ = 220, C₁₂ = 57.7, C₁₃ = 61.5, C₂₂ = 211, C₂₃ = 70.6, C₃₃ = 274, C₄₄ = 57.7, C₅₅ = 57.8, C₆₆ = −44.6 (atoms relaxed under strains of about 1%, x along a and y in the plane of a and b). By those the crystal would be mechanically unstable. These numbers may be far off, and don't count as results."]}, "run_times": {"this_calculation": ["The learned potential PET-OMat, finite-difference Hessian to precondition DFT's relaxation, 6 runs (38 atoms): 13 to 16 s each on 4 vCPUs (Intel Xeon), summing to 83 s.", "VASP, AM05 relaxation in a fixed cell for the elastic constants, 6 runs (38 atoms, 64 k-points): from 5.3 min (4 steps) to 24 min (12 steps) on 32 vCPUs, summing to 66 min.", "Together these used 36 vCPU-hours."]}}